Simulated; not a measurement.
{"formula": "K2InBiO", "space_group": "P2_1/m", "property": "effective masses", "method": {"name": "r²SCAN+rVV10 without spin–orbit coupling or phonons, as the bare bands' conductivity masses, averaged over each edge's carriers at 300 K", "program": "The DFT code and BoltzTraP2 26.3.1"}, "notes": ["A carrier's mass is the harmonic mean over directions.", "The distance to the next band is the least at one k-point, among the states within 0.1 eV of the edge.", "Spin–orbit coupling on its heavy atoms can change the masses markedly.", "Values are capped at 50 mₑ. A heavier mass is only rough, and the interpolation's noise can make it far too light.", "The remaining notes are on the crystal's structure and ground state.", "The ground state's two gaps alone don't show whether spin–orbit coupling has inverted the bands.", "Without spin–orbit coupling, the gap in r²SCAN+rVV10 of a compound of Pb, Bi or Po can be far wider than the real one, as it is in PbTe and Bi₂Te₃.", "With spin–orbit coupling a gap in r²SCAN+rVV10 is usually too narrow, unless the bands are inverted, so it needn't be nearer the real one than the gap without."], "caution": "Some of these results are doubtful; see the notes after them.", "values": {"electron_mass_mₑ": 0.17, "electron_masses_by_direction_mₑ": {"along b": 0.084, "at 10° from a": 0.24, "at 10° from the normal to the ab plane": 0.8}, "electron_density_of_states_mass_mₑ": 0.22, "effective_density_of_conduction_states_at_300_K_per_cm3": 2.6e+18, "conduction_bottom_at": "Γ", "distance_to_the_next_conduction_band_eV": 0.35, "hole_mass_mₑ": 0.27, "hole_masses_by_direction_mₑ": {"along b": 0.092, "at 5° from a": 8.0, "at 5° from the normal to the ab plane": "over 50"}, "hole_density_of_states_mass_mₑ": 1.9, "effective_density_of_valence_states_at_300_K_per_cm3": 6.4e+19, "valence_top_at": "Γ", "distance_to_the_next_valence_band_eV": 0.56}, "structure": {"cell": {"a": 8.345, "b": 4.497, "c": 8.584, "beta": 113.28}, "sites": [["K", "2e", 0.0905, 0.25, 0.3904], ["K", "2e", 0.6423, 0.25, 0.2389], ["In", "2e", 0.1247, 0.25, 0.9319], ["Bi", "2e", 0.7278, 0.25, 0.8385], ["O", "2e", 0.1432, 0.25, 0.7019]], "relaxed_in": "r²SCAN+rVV10", "starting_structure": "a calculated one from the Alexandria database"}, "ground_state": {"method": "r²SCAN+rVV10", "program": "dft", "energy_above_hull_meV_per_atom": 70, "magnetic_order": "none"}, "notes_on_the_results": {"notes": ["Holes, whose edge lies at Γ: 0.092 mₑ along b, 7.96 at 5° from a and 59 at 5° from the normal to the ab plane, with a harmonic mean of 0.27. Their density-of-states mass, with all bands and valleys, is 1.87 mₑ. At the edge's own wavevector, the next band lies 0.64 eV lower. Among the states within 0.1 eV of the edge, that vertical distance falls to about 0.56 eV.", "Spin–orbit coupling may invert these bands, which would make these masses false."], "on_the_method": {"known_error": "Spin–orbit coupling takes much of this crystal's gap, so these masses can be far off, which our tests don't cover."}}, "run_times": {"this_property": ["r²SCAN+rVV10 single point with band energies, 6 runs (10 atoms, 80 k-points): from 10 s (bands at 56 k-points) to 32 s (bands at 320 k-points) on 16 vCPUs (Intel Xeon), summing to 1.9 min.", "r²SCAN+rVV10 single point with band energies (10 atoms, 80 k-points, bands at 1 k-point): 18 s on 4 vCPUs (Intel Xeon).", "BoltzTraP2, band interpolation and Boltzmann transport (10 atoms, 3 bands, 689 irreducible k-points): 21 s on 4 vCPUs (Intel Xeon).", "Together these used 32 vCPU-minutes."]}}